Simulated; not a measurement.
{"formula": "La2Ag3Au", "space_group": "Pmm2", "property": "plasma frequency and Fermi velocity", "method": {"name": "r²SCAN", "program": "The DFT code and BoltzTraP2 26.3.1", "known_error": "In our tests on 28 metals, its plasma frequencies missed the measured ones by 13% in the median and were mostly too high, most of all in the magnets Fe and FeSn, at 1.7 and 2.6 times the measured."}, "notes": ["BoltzTraP2 interpolated the bands from 1560 irreducible k-points. The sums over the Fermi surface are at 300 K, without spin–orbit coupling. The plasma frequency is Drude's, unscreened. All electrons are taken to have one mean free path λ, which isn't calculated. Correlations that make electrons heavier are left out."], "structure": {"cell": {"a": 3.735, "b": 4.773, "c": 8.288}, "sites": [["La", "1a", 0, 0, 0], ["La", "1b", 0, 0.5, 0.4792], ["Ag", "1c", 0.5, 0, 0.327], ["Ag", "1c", 0.5, 0, 0.6578], ["Ag", "1d", 0.5, 0.5, 0.8198], ["Au", "1d", 0.5, 0.5, 0.1547]], "relaxed_in": "r²SCAN", "starting_structure": "a calculated one from the Alexandria database"}, "values": {"plasma_frequency_eV": 4.22, "rms_fermi_velocity_1e5_m_per_s": 4.72, "resistivity_times_mean_free_path_1e-16_ohm_m2": 14.3, "lowest_plasma_frequency_eV": 3.7, "highest_plasma_frequency_eV": 4.5, "resistivity_times_mean_free_path_along_best_axis_1e-16_ohm_m2": 12.1, "resistivity_times_mean_free_path_along_worst_axis_1e-16_ohm_m2": 19.1}, "ground_state": {"method": "r²SCAN", "program": "dft", "energy_above_hull_meV_per_atom": 26, "magnetic_order": "none"}, "notes_on_the_results": {"notes": ["The plasma frequency is 4.50 eV along b, 4.41 along c and 3.70 along a, with a root mean square of 4.22. On their own k-mesh, these sums have 0.75 states per eV and atom at the Fermi level.", "The resistivity times λ is 12.1 × 10⁻¹⁶ Ω m² along b, 13.3 along c and 19.1 along a, with a harmonic mean of 14.3."]}, "run_times": {"this_property": ["r²SCAN single point with band energies (6 atoms, 288 k-points, bands at 100 k-points): 25 s on 4 vCPUs (AMD EPYC).", "r²SCAN single point with band energies, 7 runs (6 atoms, 288 k-points): from 10 s (bands at 245 k-points) to 23 s (bands at 780 k-points) on 16 vCPUs (AMD EPYC), summing to 1.9 min.", "BoltzTraP2, band interpolation and Boltzmann transport, 4 runs (6 atoms, 5 bands): from 5 s (100 irreducible k-points) to 11 s (1,560 irreducible k-points) on 4 vCPUs (AMD EPYC), summing to 30 s.", "Together these used 35 vCPU-minutes."]}}